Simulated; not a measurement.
{"formula": "Hf2Co3Ir", "space_group": "R-3m", "property": "relaxed structure and formation energy", "method": {"name": "r²SCAN", "program": "dft", "known_error": "On magnetic metals in our tests, it missed measured formation enthalpies by 0.08 eV per atom and volumes by 2% on average. Its competing phases and elements may have used any of our builds. Put on one zero, their energies agreed within 0.13 meV per atom in nine of ten, but about one magnetic run in fifty ended in another state."}, "notes": ["A learned potential took the relaxation's first steps, and DFT finished it. No distortion of lower symmetry was looked for, except any that an order of spins or orbitals brings, so the crystal may be unstable against one.", "The values with spin–orbit coupling rest on a further run, with no atom moved and the spins started along c. All the others leave it out.", "The hull is built from a list of measured and predicted phases of these elements, in the same method. Most of those were relaxed by a learned potential and then loosely by DFT, which in a few left the potential's cell as it was.", "In our tests the cohesive energies of 22 transition metals missed by 0.4 eV per atom on average, and a compound carries its elements' errors in proportion.", "The states at the Fermi level are averaged over about 0.1 eV.", "The formation energy is relative to hcp Hf, ferromagnetic fcc Co (lower in r²SCAN than its usual form) and fcc Ir.", "Our list of phases has no other structure of this formula, so none was compared.", "r²SCAN puts the magnetic metals Cr, Fe and Co too low in energy beside many of their compounds, so one that has been made can seem unstable, most of all where that element is among its competing phases. In our tests, the formation energies of CoSb, Co₂P, Zr₂Co, HfCo₂, FeGe, FeSi and Cr₃Si lay about 0.1 to 0.2 eV per atom above measured ones, but those of Pt's alloys with Cr or Fe (CrPt₃, FePt, FePt₃ and Fe₃Pt) lay about as far below.", "r²SCAN can give a metal moments that are too large, or that the real one lacks, and can choose the wrong order."], "values": {"formation_energy_eV_per_atom": -0.477, "energy_above_hull_meV_per_atom": 36, "cohesive_energy_eV_per_atom": 6.15, "band_gap_eV": 0.0, "states_at_fermi_level_per_eV_per_atom": 0.58, "unenhanced_sommerfeld_coefficient_mJ_per_K2_per_mol_of_atoms": 1.37, "density_g_per_cm3": 13.77, "volume_Å3_per_atom": 14.6, "magnetic_order": "ferromagnetic", "kind_of_order_is_decided_in_this_method": true, "net_moment_μB_per_formula_unit": 4.06, "formation_energy_with_spin_orbit_eV_per_atom": -0.484, "band_gap_with_spin_orbit_eV": 0.0, "states_at_fermi_level_with_spin_orbit_per_eV_per_atom": 0.62, "dimensions_of_bonding": 3, "is_polar": false, "nearest_neighbours_Å": {"Co–Co": 2.4, "Co–Ir": 2.6, "Hf–Co": 2.83}, "neighbours": {"Hf": "9 Co (6 at 2.83 and 3 at 3.21 Å), 3 Ir at 2.85 Å and 4 Hf (1 at 3.01 and 3 at 3.10 Å)", "Co": "4 Co at 2.40 Å, 2 Ir at 2.60 Å and 6 Hf (4 at 2.83 and 2 at 3.21 Å) [icosahedron]", "Ir": "6 Co at 2.60 Å and 6 Hf at 2.85 Å [icosahedron]"}, "lowest_mixture_of_other_formulas": [{"formula": "Hf6Co23", "space_group": "Fm-3m", "share_of_atoms": 0.569, "formation_energy_eV_per_atom": -0.211, "structure_is_from": "the Materials Project"}, {"formula": "HfIr", "space_group": "Cmcm", "share_of_atoms": 0.235, "formation_energy_eV_per_atom": -1.053, "structure_is_by_analogy": true}, {"formula": "Hf2CoIr", "space_group": "Fm-3m", "share_of_atoms": 0.196, "formation_energy_eV_per_atom": -0.741, "structure_is_from": "the Materials Project"}], "energy_above_that_mixture_meV_per_atom": 36}, "structure": {"cell": {"a": 4.791, "c": 13.214}, "sites": [["Hf", "6c", 0, 0, 0.386], ["Co", "9d", 0.5, 0, 0.5], ["Ir", "3a", 0, 0, 0]], "relaxed_in": "r²SCAN", "before_relaxation": {"source": "a calculated one from the Alexandria database", "space_group": "R-3m", "cell": {"a": 4.882, "c": 12.594}, "sites": [["Hf", "6c", 0, 0, 0.379], ["Co", "9d", 0.5, 0, 0.5], ["Ir", "3a", 0, 0, 0]]}}, "run_times": {"relaxation_and_ground_state": ["The learned potential PET-OMat, first guess at the structure, which DFT may not use (6 atoms): 14 s on 4 vCPUs (AMD EPYC).", "r²SCAN single point, 7 runs: from 9 s (6 atoms, 5×5×5 k-mesh, spin-polarised) to 66 s (6 atoms, 8×8×8 k-mesh, spin-polarised, light settings) on 4 vCPUs (AMD EPYC), summing to 3.2 min.", "r²SCAN single point, 8 runs (spin-polarised): from 16 s (24 atoms, 128 k-points, light settings) to 57 s (24 atoms, 324 k-points) on 16 vCPUs (AMD EPYC), summing to 3.7 min.", "r²SCAN relaxation, 4 runs (spin-polarised): from 19 s (6 atoms, 448 k-points, 10 steps) to 75 s (24 atoms, 128 k-points, 5 steps) on 16 vCPUs (AMD EPYC), summing to 2.8 min.", "r²SCAN single point with band energies (6 atoms, 1,296 k-points, bands at 288 k-points, spin-polarised): 22 s on 16 vCPUs (AMD EPYC).", "r²SCAN single point with density of states (6 atoms, 6×6×6 k-mesh, 12×12×12 k-mesh for the density of states, spin-polarised): 20 s on 4 vCPUs (AMD EPYC).", "r²SCAN+SOC single point with density of states (6 atoms, 6×6×6 k-mesh, 12×12×12 k-mesh for the density of states): 25 s on 16 vCPUs (Intel Xeon).", "Together these used 2.2 vCPU-hours."]}}